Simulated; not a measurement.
{"formula": "Ir2AgSn4", "space_group": "R-3m", "property": "Mössbauer parameters", "of": {"nucleus": "119Sn"}, "method": {"name": "r²SCAN", "program": "dft", "known_error": "In our tests its isomer shifts missed 27 measured ones by 0.12 mm/s on average, and its splittings were typically a quarter off, and too large for tin(II)."}, "notes": ["The parameters are for atoms at rest. Velocities are for the γ ray of 23.87 keV. The splitting has the sign of eQVzz, for the excited level's tabulated quadrupole moment Q of −132 mb (Stone, IAEA, INDC(NDS)-0833, 2021). A site's number counts its element's sites in the structure's order.", "The isomer shift is against CaSnO₃ or SnO₂, from the density at the nucleus by a straight line that is fitted to the measured shifts of 27 sites. How well it ranks similar crystals hasn't been tested.", "Spin–orbit coupling is left out, which can move the gradients at and beside Ir and Sn. In our tests it moved some heavy elements' by next to nothing, and Bi's in Bi₂Se₃ by over half."], "structure": {"cell": {"a": 4.31, "c": 28.085}, "sites": [["Ir", "6c", 0, 0, 0.0992], ["Ag", "3a", 0, 0, 0], ["Sn", "6c", 0, 0, 0.1986], ["Sn", "6c", 0, 0, 0.3912]], "relaxed_in": "r²SCAN", "starting_structure": "a calculated one from the Alexandria database"}, "values": {"sites": {"Sn1": {"isomer_shift_mm_per_s": 1.61, "quadrupole_splitting_mm_per_s": -0.1, "Vzz_1e21_V_per_m2": 1.26, "asymmetry": 0, "Vzz_axis": "along c (towards a neighbouring Ir)"}, "Sn2": {"isomer_shift_mm_per_s": 1.96, "quadrupole_splitting_mm_per_s": -1.25, "Vzz_1e21_V_per_m2": 15.1, "asymmetry": 0, "Vzz_axis": "along c"}}, "mean_isomer_shift_mm_per_s": 1.78}, "ground_state": {"method": "r²SCAN", "program": "dft", "energy_above_hull_meV_per_atom": 67, "magnetic_order": "none"}, "notes_on_the_results": {"notes": ["By Löwdin's projections, Sn1's valence shell holds 1.35 s and 2.53 p electrons, of which the p orbital along the axis of Vzz holds 0.85 electrons, and the two across it 0.84 each on average; Sn2's valence shell holds 1.55 s and 2.65 p electrons, of which the p orbital along the axis of Vzz holds 0.80 electrons, and the two across it 0.92 each on average. These counts move charge from anions to cations, so they compare only between sites with like neighbours, and to about 0.03 electron. In our tests an imbalance of under 0.2 electron followed the gradient poorly. In a few test crystals an s electron was worth about +3.6 mm/s of shift, and a p electron −0.4."]}, "run_times": {"this_property": ["r²SCAN single point with electric field gradients (7 atoms, 3,200 k-points): 21 s on 16 vCPUs (Intel Xeon).", "r²SCAN single point with electric field gradients (7 atoms, 1,350 k-points): 40 s on 4 vCPUs (Intel Xeon).", "r²SCAN single point (7 atoms, 722 k-points): 32 s on 4 vCPUs (Intel Xeon).", "Together these used 10 vCPU-minutes."]}}